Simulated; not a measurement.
{"formula": "Ba2RhAuGe", "space_group": "P4/nmm", "property": "Mössbauer parameters", "of": {"nucleus": "197Au"}, "method": {"name": "r²SCAN", "program": "dft", "known_error": "Those of linear gold(I) were 11 to 38% too small, and those of square-planar gold(III) up to 1.9 mm/s off, most of all where the measured one is near zero."}, "notes": ["Spin–orbit coupling is left out, which can move the gradients at and beside Au. In our tests it moved some heavy elements' by next to nothing, and Bi's in Bi₂Se₃ by over half.", "The line was fitted to shifts from −1.47 to +2.45 mm/s, so one outside that range may be further off."], "values": {"sites": {"Au": {"isomer_shift_mm_per_s": null, "quadrupole_splitting_mm_per_s": -2.13, "Vzz_1e21_V_per_m2": -20.1, "asymmetry": 0, "Vzz_axis": "along c (towards a neighbouring Ba)"}}}, "structure": {"origin_choice": 2, "cell": {"a": 4.404, "c": 16.1}, "sites": [["Ba", "2c", 0.25, 0.25, 0.1681], ["Ba", "2c", 0.25, 0.25, 0.5937], ["Rh", "2a", 0.75, 0.25, 0], ["Au", "2c", 0.25, 0.25, 0.3812], ["Ge", "2c", 0.25, 0.25, 0.9265]], "relaxed_in": "r²SCAN", "starting_structure": "a calculated one from the Alexandria database"}, "ground_state": {"method": "r²SCAN", "program": "dft", "energy_above_hull_meV_per_atom": 64, "magnetic_order": "none"}, "notes_on_the_results": {"notes": ["The parameters are for atoms at rest. Velocities are for the γ ray of 77.3 keV. The splitting has the sign of eQVzz, for the ground level's tabulated quadrupole moment Q of +547 mb (Stone, IAEA, INDC(NDS)-0833, 2021).", "At Au the isomer shift comes out as +9.24 mm/s.", "By Löwdin's projections in the DFT code, Au's d orbitals hold 9.69 electrons, and dxy + dx²−y² − (dxz + dyz)/2 − dz² is −0.02, with z along the axis of Vzz. These counts move charge from anions to cations, so they compare only between sites with like neighbours, and to about 0.03 electron. A positive imbalance makes Vzz more positive, but uneven p orbitals, which aren't counted, often outweigh it.", "The isomer shift is against a source in Pt, from the density at the nucleus by a straight line that is fitted to the measured shifts of 12 sites. It misses those by nearly a fifth of their range, so the shift isn't given as a value."]}, "run_times": {"this_property": ["r²SCAN single point with electric field gradients (10 atoms, 1,352 k-points): 2.2 min on 4 vCPUs (Intel Xeon).", "r²SCAN single point with electric field gradients on a coarser k-mesh as a check (10 atoms, 600 k-points): 32 s on 4 vCPUs (Intel Xeon).", "r²SCAN single point (10 atoms, 363 k-points): 54 s on 4 vCPUs (Intel Xeon).", "Together these used 14 vCPU-minutes."]}}